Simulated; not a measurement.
{"formula": "BiScO3", "space_group": "C2/m", "property": "surface energy and band edges", "of": {"face": "(0 1 0)", "termination": "BiScO3, with BiScO3 at 1.99 Å beneath it as cut"}, "method": {"name": "r²SCAN on a slab, with HSE06 for the band edges that are marked so", "program": "dft", "known_error": "In our tests on ten faces, ionisation energies were on average 0.4 eV off in HSE06 and 0.8 in r²SCAN, and up to 1.1 and 1.7 too low (MgO), and seven faces' affinities 0.3 and 0.4 eV off on average, and up to 0.9 and 1.2; the surface energy is untested."}, "notes": ["The band edges are the crystal's own, and leave out the face's states in the gap.", "The slab is bare and stoichiometric. A learned potential (PET-OMat) chose its cut and starting positions, from which r²SCAN relaxed it, with its middle held. A reconstruction may have been missed.", "The remaining notes are on the crystal's structure and ground state.", "With spin–orbit coupling a gap in r²SCAN is usually too narrow, so it needn't be nearer the real one than the gap without."], "caution": "Some of these results are doubtful; see the notes after them.", "values": {"surface_energy_J_per_m2": 0.68, "ionisation_energy_eV": 5.0, "electron_affinity_eV": 2.3, "ionisation_energy_hse06_eV": 5.36, "electron_affinity_hse06_eV": 2.06, "gap_at_face_eV": 2.54, "filled_surface_states_above_valence_top_eV": 0.17, "tensile_surface_stress_averaged_over_directions_N_per_m": -0.3, "outer_atoms_move_out_from_slab_middle_A": {"Bi": -0.1, "O": {"least": -0.39, "greatest": 0.07}, "Sc": -0.16}}, "structure": {"cell": {"a": 11.039, "b": 3.971, "c": 6.573, "beta": 97.07}, "sites": [["Bi", "4i", 0.124, 0, 0.3504], ["Sc", "4i", 0.3658, 0, 0.0815], ["O", "4i", 0.1651, 0, 0.0093], ["O", "4i", 0.3167, 0, 0.3782], ["O", "4i", 0.4475, 0, 0.8021]], "relaxed_in": "r²SCAN", "starting_structure": "a calculated one from the Alexandria database", "slab": {"atoms": 90, "thickness_A": 17.9, "surface_cell": {"a": 6.57, "b": 11.04, "gamma": 82.9}}}, "ground_state": {"method": "r²SCAN", "program": "dft", "energy_above_hull_meV_per_atom": 38, "magnetic_order": "none"}, "notes_on_the_results": {"notes": ["The surface energy isn't converged with thickness: a thinner slab gives 0.62 J/m².", "The cut breaks 5.6 Bi–O (2.32 Å) and 5.6 Sc–O (2.09 Å) bonds per nm², besides 5.6 Bi–O (2.70 Å) contacts, for the two new faces together.", "The values leave out spin–orbit coupling, which takes the crystal's gap from 2.70 to 2.48 eV, and can move both band edges.", "The remaining notes are on the crystal's structure and ground state.", "Another structure of this formula, one from the Materials Project in space group C2/c, lies 13 meV per atom below the crystal.", "Without spin–orbit coupling, a wide gap in r²SCAN of an oxide of Bi is typically within about 10% of the measured edge of absorption."]}, "run_times": {"this_property": ["The learned potential PET-OMat, first guess at the structure, which DFT may not use (10 atoms): 10 s on 4 vCPUs (AMD EPYC).", "The learned potential PET-OMat, screening and relaxations of candidate slabs, 4 runs (at most 128 atoms): from 39 s (1 face) to 7.6 min (16 faces) on 16 vCPUs (AMD EPYC), summing to 11 min.", "r²SCAN relaxation in a fixed cell, 6 runs (cell with vacuum): from 14 s (30 atoms, 15 k-points, 6 steps) to 42 s (90 atoms, 6 k-points, 7 steps) on 16 vCPUs, summing to 2.1 min.", "r²SCAN single point, 6 runs: from 14 s (10 atoms, 144 k-points) to 33 s (30 atoms, 8 k-points, cell with vacuum) on 4 vCPUs (Intel Xeon), summing to 2.2 min.", "r²SCAN single point, 6 runs (cell with vacuum): from 8 s (30 atoms, 24 k-points) to 26 s (90 atoms, 8 k-points) on 16 vCPUs, summing to 93 s.", "r²SCAN single point with band energies, 3 runs (cell with vacuum): from 19 s (40 atoms, 24 k-points, bands at 26 k-points) to 58 s (90 atoms, 8 k-points, bands at 17 k-points) on 16 vCPUs (AMD EPYC), summing to 1.8 min.", "r²SCAN single point with band energies, 2 runs (10 atoms, bands at 1 k-point): 6 s (72 k-points) and 6 s (48 k-points) on 4 vCPUs (AMD EPYC).", "HSE06 single point with band energies (10 atoms, 72 k-points, bands at 6 k-points): 14 s on 16 vCPUs (AMD EPYC).", "HSE06 single point, 3 runs (cell with vacuum): from 26 s (30 atoms, 8 k-points) to 64 s (60 atoms, 4 k-points) on 16 vCPUs, summing to 2.0 min.", "Together these used 5.1 vCPU-hours.", "These runs were for 3 cuts of its faces together."]}}